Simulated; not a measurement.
{"formula": "CrFeP", "space_group": "Pnma", "property": "surface energy and band edges", "of": {"face": "(2 1 0)", "termination": "P, with Cr at 0.21 Å beneath it as cut"}, "method": {"name": "r²SCAN on a slab", "program": "dft"}, "notes": ["The slab is bare and stoichiometric. A learned potential (PET-OMat) chose its cut and starting positions, from which r²SCAN relaxed it, with its middle held.", "The remaining notes are on the crystal's structure and ground state.", "r²SCAN's large moments can open a gap in a chalcogenide or pnictide of Fe, Co or Ni that is really a metal, as FeSe is, though a real gap may also be over twice as wide.", "r²SCAN can choose the wrong magnetic order, or give one to a crystal that really has none."], "caution": "Some of these results are doubtful; see the notes after them.", "values": {"surface_energy_J_per_m2": null, "ionisation_energy_eV": null, "electron_affinity_eV": null}, "structure": {"cell": {"a": 5.854, "b": 3.576, "c": 6.566}, "sites": [["Cr", "4c", 0.0212, 0.25, 0.175], ["Fe", "4c", 0.1444, 0.25, 0.563], ["P", "4c", 0.2752, 0.25, 0.876]], "relaxed_in": "r²SCAN", "starting_structure": "a measured one from the Crystallography Open Database", "slab": {"atoms": 96, "thickness_A": 18.1, "surface_cell": {"a": 6.57, "b": 9.24, "gamma": 90.0}}}, "ground_state": {"method": "r²SCAN", "program": "dft", "energy_above_hull_meV_per_atom": 0, "magnetic_order": "antiferromagnetic"}, "notes_on_the_results": {"notes": ["The slab, or the cell that it's set against, may not have kept the crystal's state of spins and orbitals, since the slab has under a quarter of that cell's gap. So its figures are unreliable, and none is given as a value.", "The cut breaks 13.2 Cr–P (2.51 to 2.52 Å) and 13.2 Fe–P (2.20 to 2.22 Å) bonds per nm², besides 19.8 Cr–Fe (2.66 to 2.75 Å), 3.3 Cr–Cr (2.92 Å) and 3.3 Fe–Fe (2.60 Å) contacts, for the two new faces together."], "on_the_method": {"known_error": "None applies, since it gives no value."}}, "run_times": {"this_property": ["The learned potential PET-OMat, first guess at the structure, which DFT may not use (12 atoms): 9 s on 4 vCPUs (AMD EPYC).", "The learned potential PET-OMat, screening and relaxations of candidate slabs, 3 runs (at most 96 atoms): from 44 s (1 face) to 3.1 min (13 faces) on 16 vCPUs (AMD EPYC), summing to 4.6 min.", "r²SCAN relaxation in a fixed cell, 7 runs (spin-polarised, cell with vacuum): from 57 s (24 atoms, 28 k-points, 6 steps) to 3.3 min (96 atoms, 12 k-points, 4 steps) on 16 vCPUs (AMD EPYC), summing to 12 min.", "r²SCAN single point, 7 runs (spin-polarised): from 42 s (24 atoms, 40 k-points, cell with vacuum) to 4.6 min (96 atoms, 20 k-points, cell with vacuum) on 16 vCPUs (AMD EPYC), summing to 13 min.", "r²SCAN single point, 2 runs (12 atoms, spin-polarised): 40 s (240 k-points) and 61 s (300 k-points) on 4 vCPUs (AMD EPYC).", "r²SCAN single point with band energies, 2 runs (spin-polarised, cell with vacuum): 2.5 min (36 atoms, 40 k-points, bands at 37 k-points) and 7.8 min (96 atoms, 20 k-points, bands at 14 k-points) on 16 vCPUs (AMD EPYC).", "r²SCAN single point with band energies, 2 runs (12 atoms, bands at 1 k-point, spin-polarised): 13 s (54 k-points) and 24 s (160 k-points) on 4 vCPUs (AMD EPYC).", "HSE06 single point with band energies (12 atoms, 54 k-points, bands at 6 k-points, spin-polarised): 58 s on 16 vCPUs (AMD EPYC).", "HSE06 single point (12 atoms, 54 k-points, spin-polarised): 37 s on 16 vCPUs (AMD EPYC).", "Together these used 11 vCPU-hours.", "These runs were for 3 cuts of its faces together."]}}